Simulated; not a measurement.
{"material": "amorphous SiO₂/largely crystalline HfO₂ with an oxide layer of 50% Al and 50% Po", "family": "dipole layers between amorphous silica and largely crystalline hafnia", "design": {"dopant": "Al", "codopant": "Po", "share": 50}, "added_cations_1e14_per_cm2": {"Al": 3.63, "Po": 3.63}, "method": "Learned potentials made this structure. NEP89 quenched the two films, and PET-MAD relaxed them, and then, with every mass set to 25 u, melted the middle of the stack at 5000 K, held it at 3200 K for 4.5 ps, cooled it to 1400 K in 9 ps and then to 100 K, and relaxed it. r²SCAN at 500 eV (PAW, Γ point, dipole correction) then relaxed it for up to 12 steps, towards 0.12 eV/Å. Atoms tagged 0 stayed where the potentials put them, and those tagged 2 moved as one body. The undoped stacks' and crystalline oxides' values were calculated beforehand in the DFT code, with the same PAW files. A threshold shift is the vacuum step of a blank, which is the same stack with a layer of HfO₂, less this stack's.", "check_against_measurements": "This method missed its check: for six elements, differences between mean shifts were 0.32 V off, where 0.25 was allowed and predicting no change gives 0.44. That supports a large change's direction, and not its size. The other quantities are unchecked. Measured with Al alone, in other stacks: +40 mV for each 10¹⁴/cm² (Suarez-Segovia et al., IEEE Electron Device Letters), and +0.12 V for 0.56 nm of its oxide (Zheng et al., IEEE Transactions on Electron Devices, 2022). No measured shift was compared for Po.", "limits": "There is no silicon channel, gate metal or fixed charge, and the layer was put at the interface by hand. The potentials have no explicit long-range electrostatics. PET-MAD's energies favour large dipoles more than r²SCAN's do, so it probably exaggerates differences between layers. The slab's free faces can set its gap. The melt's height is fixed by an assumed volume for each oxide, which the added thickness mostly repeats.", "note": "This is one small glass. Its step scatters from glass to glass by 0.6 to 1.2 V, depending on the layer, so only the mean of many is a prediction. A state's shares are as the DFT code divides it among the atoms, and another division would give other shares.", "zero_of_the_shifts": "The blank only adds HfO₂ to HfO₂, which should shift nothing, yet its vacuum step lies 0.26 ± 0.05 V from that of the stack with no layer, for an unknown cause. So the zero of these shifts is unsure by about that much, and those from the blank were mostly more negative than the measured ones.", "threshold_shift_of_all_cells_V": {"mean": -0.625, "standard_error": 0.078, "cells": 123, "mean_from_the_stack_with_no_layer": -0.358}, "r2SCAN": {"vacuum_step_hafnia_less_silica_eV": -1.321, "slab_gap_eV": 3.665, "highest_filled_state_shares": {"O": 0.94, "Si": 0.0, "Hf": 0.02, "Po": 0.03, "Al": 0.01}, "lowest_empty_state_shares": {"O": 0.46, "Si": 0.01, "Hf": 0.07, "Po": 0.45, "Al": 0.01}, "threshold_shift_V": -0.199, "largest_force_left_eV_per_angstrom": 0.07, "dopants": {"Al": {"effective_coordination_number": 4.19, "oxygen_bond_angstrom": 1.775, "share_of_its_oxygens_on_Si": 0.41, "share_of_its_oxygens_on_Hf": 0.41}, "Po": {"effective_coordination_number": 3.89, "oxygen_bond_angstrom": 2.07, "share_of_its_oxygens_on_Si": 0.18, "share_of_its_oxygens_on_Hf": 0.65}}, "Si_O_Si_bridges": 44, "oxygens_on_one_Si": 8, "O_O_bonds": 0}, "structure_from_the_learned_potentials": {"cell_angstrom": [10.5, 10.5, 29.0], "elements": "O Si O Si O O O Si O O Si Si O O Si Si O Si O Si O O O O O O Si O O Si Si O Si O O O O O O O O O Si O Si Si Si Si O O O O O O O O Si Si O O O O Si Si O O Si O O O O Si O O Hf O Hf O O O O O O O Hf Hf O Hf O O O O O O O O O O O Hf O Hf O O O Hf Hf O Hf O Hf O O O O Hf O O O O O Hf Hf Hf O Hf O Hf O O O O O Hf Hf O Hf Hf Hf O Hf O Hf O O O Po Po O O O O Po O O O Al Al O O Al O O Al Po O", "tags": "1001101011100111000101100011100111001000000110010111100010001011001111101211211111111112221221112222222121112221222121212221111122212112222111221111111111111111111111", "positions_angstrom": [[5.39, 0.961, 11.481], [8.084, 5.656, 6.536], [2.458, 1.23, 7.732], [10.188, 1.2, 12.215], [3.971, 5.99, 9.821], [4.621, 7.228, 5.441], [2.44, 2.93, 9.85], [8.967, 0.831, 7.12], [6.425, 6.52, 12.264], [3.883, 7.074, 12.161], [3.023, 3.412, 11.306], [7.81, 8.662, 6.738], [7.625, 8.585, 8.371], [8.375, 7.012, 10.478], [2.991, 6.295, 11.079], [6.512, 9.065, 9.487], [8.011, 5.58, 8.164], [2.859, 3.557, 5.703], [8.404, 7.239, 6.209], [7.012, 5.661, 13.513], [5.014, 1.647, 7.179], [2.129, 1.283, 15.394], [7.435, 9.464, 10.773], [6.356, 9.006, 6.106], [0.539, 3.223, 7.901], [4.599, 8.04, 7.904], [5.841, 2.449, 11.016], [9.059, 4.552, 10.334], [8.305, 4.786, 12.938], [5.016, 5.669, 5.855], [3.93, 6.607, 8.331], [5.52, 8.004, 10.231], [1.217, 7.406, 9.13], [2.455, 4.898, 11.655], [9.648, 1.973, 6.172], [4.716, 5.544, 7.433], [0.233, 0.868, 10.694], [10.43, 6.488, 8.888], [6.643, 5.344, 5.771], [5.637, 10.237, 8.694], [2.336, 6.854, 8.088], [2.965, 3.714, 7.315], [6.07, 1.26, 8.326], [7.277, 2.898, 11.578], [5.368, 7.637, 11.816], [10.417, 3.417, 6.382], [4.815, 8.59, 6.375], [8.592, 8.403, 11.323], [9.85, 0.458, 8.415], [9.891, 9.082, 10.714], [6.391, 0.58, 13.849], [2.643, 2.637, 12.644], [1.742, 7.19, 10.651], [3.967, 4.629, 5.108], [7.546, 1.38, 7.679], [0.984, 8.976, 8.98], [5.281, 0.047, 12.809], [3.644, 0.997, 6.59], [3.87, 9.921, 6.16], [9.304, 4.615, 6.151], [4.651, 3.497, 11.302], [1.226, 3.705, 5.4], [8.978, 5.93, 9.449], [8.638, 3.771, 11.688], [8.76, 9.914, 6.333], [3.258, 1.998, 5.344], [10.5, 10.122, 9.652], [5.533, 8.978, 12.658], [5.982, 2.384, 9.431], [3.486, 7.59, 18.063], [8.785, 8.162, 12.876], [2.073, 2.758, 8.267], [7.189, 2.191, 15.548], [3.275, 9.144, 22.07], [4.9, 3.728, 18.488], [8.383, 5.528, 19.259], [1.523, 8.03, 22.356], [7.457, 10.209, 15.932], [10.475, 6.376, 14.489], [7.574, 6.534, 14.708], [1.578, 4.306, 16.212], [3.227, 10.089, 18.437], [5.021, 2.571, 20.204], [6.905, 8.148, 18.223], [1.532, 3.595, 18.219], [3.447, 6.47, 19.737], [5.088, 0.037, 20.153], [10.274, 0.117, 23.458], [8.522, 4.214, 23.884], [5.021, 4.214, 23.892], [1.639, 7.6, 20.086], [8.525, 1.409, 23.833], [1.526, 9.468, 23.882], [1.274, 10.451, 19.885], [0.637, 5.086, 19.052], [8.527, 2.349, 20.326], [10.273, 9.144, 22.069], [8.522, 9.466, 23.884], [5.023, 6.657, 23.835], [3.275, 5.364, 23.46], [10.27, 1.367, 21.874], [3.275, 0.114, 23.461], [1.52, 6.658, 23.827], [6.859, 2.891, 18.255], [1.519, 1.41, 23.831], [10.168, 1.241, 19.68], [10.049, 6.529, 19.729], [5.37, 5.427, 19.471], [6.774, 0.115, 23.461], [3.276, 3.894, 22.07], [8.522, 2.779, 22.358], [10.122, 7.945, 18.304], [6.769, 3.895, 22.071], [3.275, 1.368, 21.878], [5.024, 9.465, 23.888], [8.477, 2.758, 16.976], [6.768, 6.618, 21.879], [3.862, 6.698, 15.248], [6.771, 9.146, 22.068], [3.312, 2.353, 18.204], [10.273, 6.617, 21.874], [8.522, 8.03, 22.358], [6.772, 5.363, 23.462], [1.474, 8.978, 18.437], [10.242, 2.494, 18.08], [8.575, 9.16, 17.509], [5.002, 7.827, 20.214], [3.199, 1.079, 19.784], [1.526, 4.216, 23.884], [3.275, 6.618, 21.877], [5.027, 1.408, 23.837], [9.124, 4.407, 16.193], [8.525, 6.656, 23.828], [5.042, 9.198, 18.61], [6.945, 6.726, 19.738], [10.274, 3.892, 22.069], [5.023, 8.027, 22.359], [1.525, 2.779, 22.357], [10.274, 5.364, 23.457], [0.922, 0.699, 13.143], [6.779, 1.35, 19.72], [0.108, 10.332, 17.532], [5.022, 2.777, 22.361], [6.772, 1.369, 21.877], [5.794, 4.663, 13.95], [9.898, 2.846, 12.15], [0.074, 4.429, 14.792], [0.591, 10.403, 15.476], [9.33, 8.601, 15.751], [1.924, 8.78, 16.377], [8.47, 0.204, 18.968], [8.508, 7.883, 20.362], [3.977, 4.757, 14.872], [4.852, 9.138, 16.428], [1.501, 2.503, 20.128], [6.005, 0.428, 17.982], [3.5, 8.022, 16.292], [8.078, 0.882, 14.532], [3.864, 0.229, 13.53], [4.853, 4.172, 16.536], [9.032, 7.468, 14.454], [8.887, 0.628, 12.974], [9.529, 1.46, 15.553], [2.493, 1.258, 13.646], [5.575, 0.628, 15.941], [3.12, 4.779, 18.801]]}, "structure_after_r2SCAN": {"cell_angstrom": [10.5, 10.5, 29.0], "elements": "O Si O Si O O O Si O O Si Si O O Si Si O Si O Si O O O O O O Si O O Si Si O Si O O O O O O O O O Si O Si Si Si Si O O O O O O O O Si Si O O O O Si Si O O Si O O O O Si O O Hf O Hf O O O O O O O Hf Hf O Hf O O O O O O O O O O O Hf O Hf O O O Hf Hf O Hf O Hf O O O O Hf O O O O O Hf Hf Hf O Hf O Hf O O O O O Hf Hf O Hf Hf Hf O Hf O Hf O O O Po Po O O O O Po O O O Al Al O O Al O O Al Po O", "tags": "1001101011100111000101100011100111001000000110010111100010001011001111101211211111111112221221112222222121112221222121212221111122212112222111221111111111111111111111", "positions_angstrom": [[5.422, 1.025, 11.545], [8.084, 5.656, 6.536], [2.458, 1.23, 7.732], [10.248, 1.231, 12.203], [3.983, 5.992, 9.818], [4.621, 7.228, 5.441], [2.453, 2.928, 9.847], [8.967, 0.831, 7.12], [6.492, 6.63, 12.296], [3.918, 7.027, 12.178], [3.04, 3.439, 11.29], [7.81, 8.662, 6.738], [7.625, 8.585, 8.371], [8.383, 7.027, 10.47], [3.007, 6.302, 11.073], [6.511, 9.067, 9.484], [8.011, 5.58, 8.164], [2.859, 3.557, 5.703], [8.404, 7.239, 6.209], [7.09, 5.732, 13.515], [5.014, 1.647, 7.179], [2.129, 1.414, 15.401], [7.424, 9.468, 10.781], [6.356, 9.006, 6.106], [0.539, 3.223, 7.901], [4.599, 8.04, 7.904], [5.863, 2.494, 11.023], [9.087, 4.566, 10.324], [8.368, 4.845, 12.92], [5.016, 5.669, 5.855], [3.93, 6.607, 8.331], [5.514, 8.016, 10.238], [1.22, 7.406, 9.129], [2.441, 4.913, 11.634], [9.648, 1.973, 6.172], [4.716, 5.544, 7.433], [0.279, 0.876, 10.682], [10.43, 6.488, 8.888], [6.643, 5.344, 5.771], [5.637, 10.237, 8.694], [2.336, 6.854, 8.088], [2.965, 3.714, 7.315], [6.07, 1.26, 8.326], [7.298, 2.952, 11.579], [5.373, 7.671, 11.826], [10.417, 3.417, 6.382], [4.815, 8.59, 6.375], [8.596, 8.418, 11.316], [9.85, 0.458, 8.415], [9.881, 9.114, 10.704], [6.476, 0.532, 13.886], [2.682, 2.686, 12.644], [1.768, 7.216, 10.648], [3.967, 4.629, 5.108], [7.546, 1.38, 7.679], [0.984, 8.976, 8.98], [5.312, 0.103, 12.862], [3.644, 0.997, 6.59], [3.87, 9.921, 6.16], [9.304, 4.615, 6.151], [4.669, 3.546, 11.283], [1.226, 3.705, 5.4], [8.98, 5.939, 9.443], [8.671, 3.807, 11.688], [8.76, 9.914, 6.333], [3.258, 1.998, 5.344], [10.514, 10.132, 9.643], [5.438, 9.03, 12.649], [5.992, 2.375, 9.441], [3.593, 7.735, 18.048], [8.826, 8.196, 12.865], [2.073, 2.758, 8.267], [7.269, 2.305, 15.472], [3.373, 9.269, 22.044], [5.004, 3.862, 18.444], [8.489, 5.672, 19.212], [1.62, 8.155, 22.329], [7.567, 10.357, 16.005], [10.567, 6.479, 14.508], [7.67, 6.583, 14.72], [1.629, 4.464, 16.192], [3.326, 10.237, 18.415], [5.112, 2.706, 20.163], [6.992, 8.295, 18.212], [1.635, 3.74, 18.199], [3.543, 6.595, 19.709], [5.18, 0.153, 20.157], [10.371, 0.242, 23.432], [8.62, 4.34, 23.858], [5.119, 4.339, 23.866], [1.749, 7.745, 20.058], [8.622, 1.534, 23.807], [1.623, 9.594, 23.856], [1.365, 10.587, 19.854], [0.774, 5.196, 19.128], [8.625, 2.484, 20.29], [10.37, 9.27, 22.043], [8.62, 9.592, 23.858], [5.12, 6.782, 23.808], [3.372, 5.489, 23.434], [10.368, 1.492, 21.847], [3.373, 0.239, 23.435], [1.618, 6.784, 23.801], [6.955, 3.011, 18.205], [1.617, 1.535, 23.804], [10.268, 1.395, 19.654], [10.151, 6.652, 19.712], [5.47, 5.556, 19.43], [6.871, 0.24, 23.434], [3.373, 4.02, 22.043], [8.619, 2.904, 22.332], [10.246, 8.05, 18.269], [6.867, 4.021, 22.045], [3.372, 1.493, 21.852], [5.121, 9.591, 23.861], [8.566, 2.825, 16.928], [6.865, 6.743, 21.852], [3.992, 6.807, 15.276], [6.868, 9.271, 22.042], [3.403, 2.49, 18.181], [10.37, 6.742, 21.848], [8.619, 8.155, 22.332], [6.869, 5.489, 23.436], [1.581, 9.114, 18.426], [10.349, 2.625, 18.031], [8.688, 9.259, 17.519], [5.092, 7.948, 20.191], [3.301, 1.22, 19.761], [1.624, 4.342, 23.858], [3.372, 6.743, 21.85], [5.124, 1.534, 23.81], [9.192, 4.486, 16.139], [8.622, 6.781, 23.802], [5.135, 9.333, 18.607], [7.045, 6.85, 19.712], [10.372, 4.018, 22.043], [5.121, 8.153, 22.333], [1.622, 2.904, 22.331], [10.372, 5.49, 23.431], [0.987, 0.736, 13.127], [6.873, 1.491, 19.699], [0.181, 10.442, 17.512], [5.12, 2.903, 22.335], [6.869, 1.495, 21.85], [5.862, 4.746, 13.932], [9.934, 2.873, 12.139], [0.154, 4.546, 14.787], [0.642, 10.486, 15.474], [9.405, 8.702, 15.727], [2.03, 8.915, 16.357], [8.55, 0.357, 18.922], [8.608, 8.017, 20.326], [4.067, 4.897, 14.844], [4.951, 9.29, 16.404], [1.595, 2.636, 20.094], [6.049, 0.597, 17.983], [3.606, 8.161, 16.281], [8.151, 0.95, 14.527], [3.939, 0.362, 13.65], [4.926, 4.223, 16.462], [9.107, 7.542, 14.455], [8.952, 0.66, 12.97], [9.62, 1.544, 15.513], [2.526, 1.342, 13.675], [5.683, 0.749, 15.959], [3.237, 4.945, 18.686]]}, "run_times": ["melt and quench of 2 cells with the learned potential PET-MAD, 64 runs (166 atoms): 2,505 to 5,119 s each on 4 vCPUs (AMD EPYC, Intel Xeon).", "r²SCAN relaxation, 127 runs (166 atoms): 404 to 3,787 s each on 16 vCPUs (AMD EPYC, Intel Xeon).", "HSE06 single point, 4 runs (166 atoms): 652 to 1,815 s each on 16 vCPUs (AMD EPYC, Intel Xeon)."]}